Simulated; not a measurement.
{"formula": "SrZn5Ga7", "space_group": "Imm2", "property": "plasma frequency and Fermi velocity", "method": {"name": "r²SCAN", "program": "The DFT code and BoltzTraP2 26.3.1", "known_error": "In our tests on 28 metals, its plasma frequencies missed the measured ones by 13% in the median and were mostly too high, most of all in the magnets Fe and FeSn, at 1.7 and 2.6 times the measured."}, "notes": ["BoltzTraP2 interpolated the bands from 1106 irreducible k-points. The sums over the Fermi surface are at 300 K, without spin–orbit coupling. The plasma frequency is Drude's, unscreened. All electrons are taken to have one mean free path λ, which isn't calculated. Correlations that make electrons heavier are left out."], "values": {"plasma_frequency_eV": 6.3, "rms_fermi_velocity_1e5_m_per_s": 9.41, "resistivity_times_mean_free_path_1e-16_ohm_m2": 12.5, "lowest_plasma_frequency_eV": 6.08, "highest_plasma_frequency_eV": 6.5, "resistivity_times_mean_free_path_along_best_axis_1e-16_ohm_m2": 11.6, "resistivity_times_mean_free_path_along_worst_axis_1e-16_ohm_m2": 13.2}, "structure": {"cell": {"a": 5.557, "b": 9.057, "c": 9.08}, "sites": [["Sr", "2a", 0, 0, 0], ["Zn", "2b", 0, 0.5, 0.2775], ["Zn", "8e", 0.2508, 0.2468, 0.7489], ["Ga", "2a", 0, 0, 0.3542], ["Ga", "2a", 0, 0, 0.6459], ["Ga", "2b", 0, 0.5, 0.7189], ["Ga", "4d", 0, 0.2873, 0.4978], ["Ga", "4d", 0, 0.3539, 0.9992]], "relaxed_in": "r²SCAN", "starting_structure": "a calculated one from the Alexandria database"}, "ground_state": {"method": "r²SCAN", "program": "dft", "energy_above_hull_meV_per_atom": 119, "magnetic_order": "none"}, "notes_on_the_results": {"notes": ["The plasma frequency is 6.50 eV along a, 6.30 along c and 6.08 along b, with a root mean square of 6.30. On their own k-mesh, these sums have 0.30 states per eV and atom at the Fermi level.", "The resistivity times λ is 11.6 × 10⁻¹⁶ Ω m² along a, 12.7 along c and 13.2 along b, with a harmonic mean of 12.5."]}, "run_times": {"this_property": ["r²SCAN single point with band energies, 7 runs (13 atoms, 180 k-points): from 29 s (bands at 59 k-points) to 2.3 min (bands at 1,106 k-points) on 16 vCPUs (Intel Xeon), summing to 7.5 min.", "BoltzTraP2, band interpolation and Boltzmann transport, 4 runs (13 atoms): from 9 s (7 bands, 59 irreducible k-points) to 16 s (8 bands, 1,106 irreducible k-points) on 4 vCPUs (AMD EPYC), summing to 47 s.", "Together these used 2.1 vCPU-hours."]}}